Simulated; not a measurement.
{"formula": "Sr5Pd2Ge", "space_group": "I4/mcm", "property": "plasma frequency and Fermi velocity", "method": {"name": "r²SCAN", "program": "The DFT code and BoltzTraP2 26.3.1", "known_error": "In our tests on 28 metals, its plasma frequencies missed the measured ones by 13% in the median and were mostly too high, most of all in the magnets Fe and FeSn, at 1.7 and 2.6 times the measured."}, "notes": ["BoltzTraP2 interpolated the bands from 301 irreducible k-points. The sums over the Fermi surface are at 300 K, without spin–orbit coupling. The plasma frequency is Drude's, unscreened. All electrons are taken to have one mean free path λ, which isn't calculated. Correlations that make electrons heavier are left out.", "These are the figures of the magnetic order that is given, and can change much with that order."], "caution": "The crystal's structure or ground state is in some doubt; see the notes after the results.", "values": {"plasma_frequency_eV": 1.96, "rms_fermi_velocity_1e5_m_per_s": 2.9, "resistivity_times_mean_free_path_1e-16_ohm_m2": 39.9, "lowest_plasma_frequency_eV": 1.92, "highest_plasma_frequency_eV": 2.03, "resistivity_times_mean_free_path_along_best_axis_1e-16_ohm_m2": 38.0, "resistivity_times_mean_free_path_along_worst_axis_1e-16_ohm_m2": 40.9, "spin_polarisation_of_current_percent": -10}, "structure": {"cell": {"a": 8.19, "c": 15.124}, "sites": [["Sr", "4c", 0, 0, 0], ["Sr", "16l", 0.1732, 0.6732, 0.1414], ["Pd", "8h", 0.3817, 0.8817, 0], ["Ge", "4a", 0, 0, 0.25]], "relaxed_in": "r²SCAN", "starting_structure": "a calculated one from the Alexandria database"}, "ground_state": {"method": "r²SCAN", "program": "dft", "energy_above_hull_meV_per_atom": 33, "magnetic_order": "ferromagnetic", "kind_of_order_is_decided_in_this_method": false}, "notes_on_the_results": {"notes": ["The plasma frequency is 1.92 eV in the ab plane and 2.03 along c, with a root mean square of 1.96.", "The resistivity times λ is 40.9 × 10⁻¹⁶ Ω m² in the ab plane and 38.0 along c, with a harmonic mean of 39.9.", "The mean plasma frequency is 1.31 eV for the majority spin and 1.45 eV for the minority spin, which add in squares. In these sums the two spins have 0.33 and 0.23 states per eV and atom, with root-mean-square velocities of 2.53 and 3.38 × 10⁵ m/s. With one relaxation time, the current's spin polarisation is 10%, in favour of the minority spin.", "The remaining notes are on the crystal's structure and ground state.", "The magnetic order is undecided, since no order with opposed spins was tried. DFT often gives a metal weak moments that the real one lacks, so this one's may not be real."]}, "run_times": {"this_property": ["r²SCAN single point with band energies, 7 runs (16 atoms, 200 k-points, spin-polarised): from 41 s (bands at 20 k-points) to 4.2 min (bands at 320 k-points) on 16 vCPUs (Intel Xeon), summing to 18 min.", "BoltzTraP2, band interpolation and Boltzmann transport, 4 runs (16 atoms, 11 bands): from 2 s (20 irreducible k-points) to 4 s (301 irreducible k-points) on 4 vCPUs (AMD EPYC), summing to 10 s.", "Together these used 4.8 vCPU-hours."]}}